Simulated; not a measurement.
{"formula": "Cs2RbV3F12", "space_group": "P-1", "property": "refractive index and optical absorption", "method": {"name": "r²SCAN+U by independent particles, moved to HSE06's gap, without excitons, local fields, phonons or spin–orbit coupling", "program": "dft", "known_error": "We have no test on magnets, and in our tests on 54 other crystals with direct gaps over 1.2 eV, it missed the refractive index measured below the gap by 3% on average."}, "notes": ["In a magnet one shift for all transitions is crude, and those within an ion's own shell, which colour many such crystals, are missing.", "The onsets share the error of HSE06's gap. In our tests on 44 magnetic insulators of 3d metals, HSE06 missed the measured gap, mostly an edge of absorption, by 0.7 eV on average, and was usually too wide.", "Coordinates of k are in the reciprocal axes of the conventional cell.", "The remaining notes are on the crystal's structure and ground state.", "The crystal's structure is within 0.1 Å of space group C2/m.", "In our tests on five chlorides and bromides, the gap in r²SCAN with a U was up to 1.5 eV too narrow. We have tested no fluoride, whose gap may be several eV too narrow.", "r²SCAN+U can choose the wrong magnetic order, or give one to a crystal that really has none.", "With a U, an order of the d orbitals can distort a crystal far more than it really does."], "caution": "Some of these results are doubtful; see the notes after them.", "values": {"refractive_index_at_long_wavelengths": 1.52, "electronic_permittivity": 2.3, "refractive_index_at_589_nm": 1.53, "refractive_index_at_589_nm_by_polarisation": {"at 11° from c": 1.52, "at 20° from b": 1.52, "nearly perpendicular to the bc plane": 1.56}, "birefringence_at_long_wavelengths": 0.046, "birefringence_at_589_nm": 0.043, "abbe_number": 36, "onset_of_direct_absorption_at_1_per_μm_eV": 3.34, "onset_above_band_gap_eV": 0.01, "onset_of_direct_absorption_at_10_per_μm_eV": 6.92, "direct_absorption_at_589_nm_per_μm": 0, "efficiency_of_an_ideal_solar_cell_0.5_μm_thick_by_direct_absorption_percent": 1.5}, "structure": {"cell": {"a": 7.452, "b": 7.494, "c": 7.495, "alpha": 60.28, "beta": 62.68, "gamma": 62.72}, "sites": [["Cs", "2i", 0.1518, 0.6327, 0.6281], ["Rb", "1a", 0, 0, 0], ["V", "1d", 0.5, 0, 0], ["V", "1e", 0.5, 0.5, 0], ["V", "1f", 0.5, 0, 0.5], ["F", "2i", 0.2077, 0.0528, 0.5698], ["F", "2i", 0.208, 0.5693, 0.0521], ["F", "2i", 0.2128, 0.1164, 0.1272], ["F", "2i", 0.4375, 0.1024, 0.7328], ["F", "2i", 0.4401, 0.7218, 0.1016], ["F", "2i", 0.4749, 0.2974, 0.3074]], "relaxed_in": "r²SCAN+U (U = 1 eV on V)", "starting_structure": "a calculated one from the Alexandria database"}, "ground_state": {"method": "r²SCAN+U", "program": "dft", "energy_above_hull_meV_per_atom": 0, "magnetic_order": "ferromagnetic", "kind_of_order_is_decided_in_this_method": false}, "notes_on_the_results": {"notes": ["Every transition is moved up by 1.63 eV, which makes the least direct gap 3.34 eV, as in HSE06. That is also its band gap.", "The transition across r²SCAN+U's least direct gap, at the zone-boundary point k = (0.5, 0.5, 0.5), is weak: its Kane energy 2|p|²/m is 0.03 eV, as a mean over polarisations. No transition at that point up to 3.0 eV higher has a mean Kane energy of 1 eV.", "Some polarisation reaches 1 per μm at 3.34 eV, but from 4.14 to 4.92 eV none does, and only at 6.81 eV do they all. The first polarisation lies at 4° from b and the last at 54° from a, 67° apart. In between, the strongest absorption falls back to 0.00 per μm, at 4.40 eV.", "Up to 10 eV, the mean ε₂, smoothed by 0.1 eV, has peaks of 0.47 at 3.5 eV, 0.15 at 5.5 eV, 1.0 at 7.2 eV and 1.0 at 8.5 eV.", "A weaker band lies below the main absorption, and the onset at 1 per μm may be either's.", "The remaining notes are on the crystal's structure and ground state.", "The crystal's relaxation moved far from the starting structure.", "The crystal's relaxation began in space group R-3m with 18 atoms in the primitive cell, and didn't keep that symmetry.", "The magnetic order is undecided, since an order that lay near or below parallel spins in rougher runs has no final run on this structure."]}, "run_times": {"this_property": ["HSE06 single point with band energies (18 atoms, 3×3×3 k-mesh, bands at 7 k-points, spin-polarised): 2.3 min on 16 vCPUs (Intel Xeon).", "r²SCAN+U single point with independent-particle optics (18 atoms, 256 k-points, 156 bands, k·p interpolation between the k-points, spin-polarised): 3.0 min on 16 vCPUs (Intel Xeon).", "r²SCAN+U single point with independent-particle optics (18 atoms, 256 k-points, 1 k-point for the optics, 43 empty bands, spin-polarised): 4.4 min on 16 vCPUs (Intel Xeon).", "Together these used 2.6 vCPU-hours."]}}